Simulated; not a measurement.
{"formula": "C7H3OClF2", "space_group": "P-1", "property": "spin–orbit splittings at the band edges", "method": {"name": "r²SCAN with spin–orbit coupling", "program": "dft", "known_error": "In our tests on 11 semiconductors with no atom heavier than tellurium, r²SCAN's split-off energies were typically 5% under the measured ones (in Carrier and Wei, arXiv:cond-mat/0403409), while its gaps are usually too narrow, and its spin splittings have had only one test against measurement (Sakano et al., arXiv:1205.3005)."}, "notes": ["The bands, and so the gap, were made self-consistent with spin–orbit coupling, with no atom moved.", "The crystal has an inversion, which with time reversal keeps every level twofold, so no band's spins are split.", "Coordinates of k are in the reciprocal axes of the conventional cell.", "The remaining notes are on the crystal's structure and ground state.", "In a crystal of molecules, the gap in r²SCAN+rVV10 was typically 35 to 45% narrower than by G₀W₀ in our tests."], "values": {"r²SCAN_gap_without_the_coupling_eV": 3.0, "r²SCAN_gap_with_the_coupling_eV": 3.0, "valence_top_at": "zone-boundary point k = (0, 0.5, −0.5)", "conduction_bottom_at": "near k = (0.08, 0.19, 0.37)", "valence_spin_splitting_meV": 0, "valence_spin_splitting_coefficient_α_eV_Å": 0, "conduction_spin_splitting_meV": 0, "conduction_spin_splitting_coefficient_α_eV_Å": 0}, "structure": {"cell": {"a": 6.793, "b": 6.989, "c": 7.977, "alpha": 95.18, "beta": 104.26, "gamma": 116.26}, "sites": [["C", "2i", 0.0497, 0.2667, 0.4319], ["C", "2i", 0.1345, 0.2745, 0.6107], ["C", "2i", 0.1567, 0.2381, 0.313], ["C", "2i", 0.3332, 0.2528, 0.6749], ["C", "2i", 0.3546, 0.2166, 0.3755], ["C", "2i", 0.411, 0.2509, 0.8632], ["C", "2i", 0.442, 0.2246, 0.5535], ["H", "2i", 0.0863, 0.2322, 0.174], ["H", "2i", 0.404, 0.7917, 0.3985], ["H", "2i", 0.4387, 0.1934, 0.2827], ["O", "2i", 0.309, 0.241, 0.9671], ["Cl", "2i", 0.3098, 0.7361, 0.0627], ["F", "2i", 0.0202, 0.3017, 0.7156], ["F", "2i", 0.1441, 0.7166, 0.6228]], "relaxed_in": "r²SCAN+rVV10", "starting_structure": "a measured one from the Crystallography Open Database"}, "ground_state": {"method": "r²SCAN+rVV10", "program": "dft", "energy_above_hull_meV_per_atom": 282, "magnetic_order": "none"}, "notes_on_the_results": {"notes": ["Without the coupling, neither edge is a threefold level that lies clear of the other bands, so no split-off energy is given.", "The remaining notes are on the crystal's structure and ground state.", "Its volume ends 5% smaller than in the measured structure from which it began. The calculation leaves out thermal and zero-point expansion."]}, "run_times": {"this_property": ["r²SCAN single point (28 atoms, 32 k-points): 11 s on 4 vCPUs (AMD EPYC).", "r²SCAN single point (28 atoms, 120 k-points): 12 s on 16 vCPUs (AMD EPYC).", "r²SCAN single point with band energies, 3 runs (28 atoms, 32 k-points): from 4 s (bands at 15 k-points) to 16 s (bands at 141 k-points) on 16 vCPUs (AMD EPYC), summing to 30 s.", "r²SCAN+SOC single point with band energies (28 atoms, 32 k-points, with a search for the band edges over many further k-points): 16 s on 16 vCPUs (AMD EPYC).", "Together these used 16 vCPU-minutes."]}}